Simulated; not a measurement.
{"formula": "NbPd6Au", "space_group": "P4/mmm", "property": "Mössbauer parameters", "of": {"nucleus": "197Au"}, "method": {"name": "r²SCAN", "program": "dft", "known_error": "Those of linear gold(I) were 11 to 38% too small, and those of square-planar gold(III) up to 1.9 mm/s off, most of all where the measured one is near zero."}, "notes": ["Spin–orbit coupling is left out, which can move the gradients at and beside Au. In our tests it moved some heavy elements' by next to nothing, and Bi's in Bi₂Se₃ by over half."], "values": {"sites": {"Au": {"isomer_shift_mm_per_s": null, "quadrupole_splitting_mm_per_s": 0.43, "Vzz_1e21_V_per_m2": 4.09, "asymmetry": 0, "Vzz_axis": "along c"}}}, "structure": {"cell": {"a": 3.944, "c": 7.938}, "sites": [["Nb", "1a", 0, 0, 0], ["Pd", "1c", 0.5, 0.5, 0], ["Pd", "1d", 0.5, 0.5, 0.5], ["Pd", "4i", 0, 0.5, 0.2391], ["Au", "1b", 0, 0, 0.5]], "relaxed_in": "r²SCAN", "starting_structure": "a calculated one from the Alexandria database"}, "ground_state": {"method": "r²SCAN", "program": "dft", "energy_above_hull_meV_per_atom": 0, "magnetic_order": "none"}, "notes_on_the_results": {"notes": ["The parameters are for atoms at rest. Velocities are for the γ ray of 77.3 keV. The splitting has the sign of eQVzz, for the ground level's tabulated quadrupole moment Q of +547 mb (Stone, IAEA, INDC(NDS)-0833, 2021).", "At Au the isomer shift comes out as +1.86 mm/s.", "By Löwdin's projections in the DFT code, Au's d orbitals hold 9.72 electrons, and dxy + dx²−y² − (dxz + dyz)/2 − dz² is −0.01, with z along the axis of Vzz. These counts move charge from anions to cations, so they compare only between sites with like neighbours, and to about 0.03 electron. A positive imbalance makes Vzz more positive, but uneven p orbitals, which aren't counted, often outweigh it.", "The isomer shift is against a source in Pt, from the density at the nucleus by a straight line that is fitted to the measured shifts of 12 sites. It misses those by nearly a fifth of their range, so the shift isn't given as a value."]}, "run_times": {"this_property": ["r²SCAN single point with electric field gradients (8 atoms, 3,150 k-points): 48 s on 4 vCPUs (Intel Xeon).", "r²SCAN single point with electric field gradients on a coarser k-mesh as a check (8 atoms, 1,536 k-points): 27 s on 4 vCPUs (Intel Xeon).", "r²SCAN single point (8 atoms, 810 k-points): 20 s on 4 vCPUs (AMD EPYC).", "Together these used 6.3 vCPU-minutes."]}}